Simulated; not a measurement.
{"formula": "Cs2NbF6", "space_group": "C2/m", "property": "infrared spectrum", "method": {"name": "PBEsol+U (U = 3.5 eV on Nb), from the harmonic vibrations at Γ and the Born charges", "program": "dft", "known_error": "In our tests of r²SCAN on 200 measured infrared and Raman lines of 41 crystals, half of the frequencies were within 1.6% and nine in ten within 7%, soft ones worst, but no intensity was compared with a measurement; none of those tests was in PBEsol+U."}, "notes": ["By symmetry, the optical modes are 7Ag + 5Bg, seen in Raman spectra alone; and 5Au + 7Bu, seen in infrared spectra alone.", "The lines are at their harmonic, transverse frequencies. Stability away from Γ wasn't calculated. Only some are described one by one, mostly the strongest. Intensities are areas, averaged over directions and for a mole of the formula as it's written. A relative one has the largest as 100, and is null where symmetry forbids the line. Brackets give the direction of the field that is absorbed. Only the main shares of the kinetic energy are given. A line with no motion named may still stretch bonds.", "The remaining notes are on the crystal's structure and ground state.", "r²SCAN can choose the wrong magnetic order, or give one to a crystal that really has none."], "caution": "Some of these results are doubtful; see the notes after them.", "structure": {"cell": {"a": 10.759, "b": 6.441, "c": 4.997, "beta": 90.63}, "sites": [["Cs", "4i", 0.3353, 0, 0.2988], ["Nb", "2a", 0, 0, 0], ["F", "4i", 0.1422, 0, 0.7625], ["F", "8j", 0.0778, 0.2312, 0.214]], "relaxed_in": "r²SCAN", "starting_structure": "a calculated one from the Materials Project"}, "values": {"infrared_active_lines": 12, "strongest_line_cm-1": 496, "its_intensity_km_per_mol": 622, "total_intensity_km_per_mol": 2218, "highest_polar_longitudinal_frequency_cm-1": 587, "lines": [{"frequency_cm-1": 40, "symmetry": "Ag", "relative_intensity": null, "raman_active": true, "kinetic_energy": "F 65%, Cs 35%", "motion": "turns NbF₆ groups"}, {"frequency_cm-1": 68, "symmetry": "Bu (⊥ b)", "relative_intensity": 10, "raman_active": false, "kinetic_energy": "Cs 44%, F 31%, Nb 26%", "motion": "shifts NbF₆ groups"}, {"frequency_cm-1": 73, "symmetry": "Bu (⊥ b)", "relative_intensity": 16, "raman_active": false, "kinetic_energy": "Cs 42%, F 40%, Nb 18%"}, {"frequency_cm-1": 73, "symmetry": "Au (∥ b)", "relative_intensity": 16, "raman_active": false, "kinetic_energy": "Cs 42%, F 41%, Nb 17%"}, {"frequency_cm-1": 196, "symmetry": "Bu (⊥ b)", "relative_intensity": 12, "raman_active": false, "kinetic_energy": "F 71%, Nb 29%", "motion": "bends NbF₆ groups"}, {"frequency_cm-1": 237, "symmetry": "Bu (⊥ b)", "relative_intensity": 11, "raman_active": false, "kinetic_energy": "F 76%, Nb 24%", "motion": "bends NbF₆ groups"}, {"frequency_cm-1": 471, "symmetry": "Bu (⊥ b)", "relative_intensity": 79, "raman_active": false, "kinetic_energy": "F 75%, Nb 25%", "motion": "stretches Nb–F antisymmetrically"}, {"frequency_cm-1": 496, "symmetry": "Au (∥ b)", "relative_intensity": 100, "raman_active": false, "kinetic_energy": "F 67%, Nb 33%", "motion": "stretches Nb–F antisymmetrically"}, {"frequency_cm-1": 514, "symmetry": "Bu (⊥ b)", "relative_intensity": 100, "raman_active": false, "kinetic_energy": "F 68%, Nb 32%", "motion": "stretches Nb–F antisymmetrically"}, {"frequency_cm-1": 569, "symmetry": "Ag", "relative_intensity": null, "raman_active": true, "kinetic_energy": "F 100%", "motion": "stretches Nb–F symmetrically"}], "all_absorbing_lines_cm-1": [68, 73, 73, 135, 136, 163, 196, 237, 244, 471, 496, 514], "their_relative_intensities": [10, 16, 16, 2, 1, 0, 12, 11, 9, 79, 100, 100]}, "ground_state": {"method": "r²SCAN", "program": "dft", "energy_above_hull_meV_per_atom": 0, "magnetic_order": "ferromagnetic", "kind_of_order_is_decided_in_this_method": false}, "notes_on_the_results": {"notes": ["Perturbation theory here doesn't take r²SCAN with spin, so the crystal was relaxed again in PBEsol+U, with a U of 3.5 eV on Nb. These results are for that crystal, and the structure that is given is the one from which it began. The new cell is 0.7% smaller, and its gap on the k-mesh is 2.10 eV.", "The second strongest line, at 514 cm⁻¹, is 100% as strong as the strongest, so a small error could make them change places.", "The Born charges, as means over directions and each element's atoms, are 1.40 for Cs, 4.24 for Nb and −1.17 for F.", "The remaining notes are on the crystal's structure and ground state.", "The crystal's relaxation began in space group P-3m1 with 9 atoms in the primitive cell, and didn't keep that symmetry.", "The magnetic order is undecided, since the lowest states are too close to rank with confidence.", "Without a U, the gap in r²SCAN of a compound with moments on an open d shell can be several times too narrow."]}, "run_times": {"this_property": ["PBEsol+U single point, 4 runs (9 atoms, spin-polarised): from 7 s (50 k-points) to 48 s (30 k-points, light settings) on 4 vCPUs, summing to 74 s.", "PBEsol+U search for the lowest filling of the orbitals, 2 runs (9 atoms, 18 k-points, spin-polarised, light settings): 37 to 52 s each on 4 vCPUs.", "PBEsol+U relaxation, stopped by an error (9 atoms, 50 k-points, spin-polarised, 30 steps): 4.9 min on 4 vCPUs (AMD EPYC).", "PBEsol+U relaxation (9 atoms, 48 k-points, spin-polarised, 2 steps): 36 s on 4 vCPUs (AMD EPYC).", "PBEsol+U relaxation (9 atoms, 243 k-points, spin-polarised, 2 steps): 42 s on 16 vCPUs (AMD EPYC).", "PBEsol+U single point with band energies (9 atoms, 243 k-points, bands at 109 k-points, spin-polarised): 20 s on 16 vCPUs (AMD EPYC).", "PBEsol+U single point with band energies (9 atoms, 243 k-points, bands at 27 k-points, spin-polarised): 49 s on 4 vCPUs (AMD EPYC).", "PBEsol+U DFPT Γ-point phonons, permittivity and Born charges with their ground state (9 atoms, 96 k-points, 384-point k-mesh for the field's response in a reduced basis, spin-polarised): 6.2 min on 16 vCPUs (AMD EPYC).", "Together these used 2.5 vCPU-hours."]}}